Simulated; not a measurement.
{"formula": "Zr4CoZn", "space_group": "P4/mcc", "property": "electric field gradients and quadrupole couplings", "method": {"name": "r²SCAN", "program": "dft", "known_error": "In our tests on 74 crystals, none a known magnet or with a U, 83 quadrupole couplings lay typically 10% from the measured ones, but small ones can be far off, and in four salts with nearly degenerate d orbitals Fe's Mössbauer splittings were mostly 1.6 to 3 times too large."}, "notes": ["The gradients are for atoms at rest. Vzz is the tensor's principal value of largest size. A coupling is the size of eQVzz/h, for the isotope's tabulated quadrupole moment Q (Stone, IAEA, INDC(NDS)-0833, 2021).", "The gradients are those of the magnetic state, whose order, uneven filling of the orbitals or slight distortion can give a site a gradient or an asymmetry that the structure's symmetry forbids. Where it makes a site's atoms differ, the largest is given. An NQR line leaves out the hyperfine field of that order, which would split it.", "The remaining notes are on the crystal's structure and ground state.", "r²SCAN puts the magnetic metals Cr, Fe and Co too low in energy beside many of their compounds, so one that has been made can seem unstable, most of all where that element is among its competing phases."], "caution": "Some of these results are doubtful; see the notes after them.", "structure": {"cell": {"a": 6.576, "c": 5.346}, "sites": [["Zr", "8m", 0.1498, 0.3248, 0], ["Co", "2a", 0, 0, 0.25], ["Zn", "2c", 0.5, 0.5, 0.25]], "relaxed_in": "r²SCAN", "starting_structure": "a calculated one from the Alexandria database"}, "values": {"sites": {"Zr": {"Vzz_1e21_V_per_m2": 6.85, "asymmetry": 0.82, "isotope": "91Zr", "quadrupole_coupling_size_MHz": 29.2, "highest_NQR_line_MHz": 7.95}, "Co": {"Vzz_1e21_V_per_m2": -2.21, "asymmetry": 0.0, "Vzz_axis": "along c (towards a neighbouring Co)", "isotope": "59Co", "quadrupole_coupling_size_MHz": 22.4, "highest_NQR_line_MHz": 4.81}, "Zn": {"Vzz_1e21_V_per_m2": 3.09, "asymmetry": 0.0, "isotope": "67Zn", "quadrupole_coupling_size_MHz": 9.11, "highest_NQR_line_MHz": 2.73}}}, "ground_state": {"method": "r²SCAN", "program": "dft", "energy_above_hull_meV_per_atom": 46, "magnetic_order": "ferromagnetic", "kind_of_order_is_decided_in_this_method": false}, "notes_on_the_results": {"notes": ["By Löwdin's projections, Co's d orbitals hold 7.91 electrons, and dxy + dx²−y² − (dxz + dyz)/2 − dz² is +0.02, with z along the axis of Vzz. These counts move charge from anions to cations, so they compare only between sites with like neighbours, and to about 0.03 electron. A positive imbalance makes Vzz more positive, but uneven p orbitals, which aren't counted, often outweigh it.", "At Zr and Zn, a coarser mesh of k-points may change the gradient by up to a quarter, or by 0.04 × 10²¹ V/m² where it is small.", "Where the asymmetry is near 1, Vzz's sign and axis say little.", "The remaining notes are on the crystal's structure and ground state.", "The magnetic order is undecided, since the lowest states are too close to rank with confidence. DFT often gives a metal weak moments that the real one lacks, so this one's may not be real."]}, "run_times": {"this_property": ["r²SCAN single point with electric field gradients, 2 runs (12 atoms, spin-polarised): 33 s (384 k-points) and 55 s (784 k-points) on 16 vCPUs.", "r²SCAN single point (12 atoms, 384 k-points, spin-polarised): 38 s on 16 vCPUs (AMD EPYC).", "Together these used 34 vCPU-minutes."]}}